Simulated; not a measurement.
{"formula": "SiC", "space_group": "R3m", "property": "second-order optical susceptibility", "method": {"name": "r²SCAN perturbation theory to third order, for the electrons at low frequency with the ions held", "program": "The DFT code, with our own scripts for the figures over directions", "known_error": "In our tests on 17 crystals with gaps over 1.5 eV in r²SCAN, a main entry was typically 15% from the one measured with infrared light and at worst 3 times it, in NaNO₂, and small entries were far rougher."}, "notes": ["The response has local fields but no excitons, and keeps r²SCAN's own gap, which is about 2.7 eV on its k-mesh, though a mesh can miss the band edges.", "d is half of χ⁽²⁾, in Voigt's notation with x along a and z along c. Symmetry, and Kleinman's at low frequency, gives the entries that aren't listed, and all change sign in the inverted crystal.", "A powder's d is Kurtz and Perry's root mean square over orientations, which ignores phase matching. The largest d is a size, without its sign.", "Miller's ratio is the powder's d over the cube of the mean linear susceptibility.", "The remaining notes are on the crystal's structure and ground state.", "The gap in r²SCAN is typically 20 to 30% too narrow, by our tests."], "structure": {"cell": {"a": 3.078, "c": 68.004}, "sites": [["Si", "3a", 0, 0, 0], ["Si", "3a", 0, 0, 0.0741], ["Si", "3a", 0, 0, 0.1482], ["Si", "3a", 0, 0, 0.2223], ["Si", "3a", 0, 0, 0.2963], ["Si", "3a", 0, 0, 0.4445], ["Si", "3a", 0, 0, 0.5926], ["Si", "3a", 0, 0, 0.7037], ["Si", "3a", 0, 0, 0.8519], ["C", "3a", 0, 0, 0.0278], ["C", "3a", 0, 0, 0.1019], ["C", "3a", 0, 0, 0.1759], ["C", "3a", 0, 0, 0.25], ["C", "3a", 0, 0, 0.3241], ["C", "3a", 0, 0, 0.4723], ["C", "3a", 0, 0, 0.6205], ["C", "3a", 0, 0, 0.7316], ["C", "3a", 0, 0, 0.8797]], "relaxed_in": "r²SCAN", "starting_structure": "a measured one from the Crystallography Open Database"}, "values": {"powder_d_pm_per_V": 5.91, "largest_d_with_pump_and_harmonic_polarised_alike_pm_per_V": 9.41, "light_polarised_for_that_d": "along c", "d_pm_per_V": {"d33": 9.41, "d31": -5.76, "d22": 0.9}, "refractive_indices_for_light_polarised": {"across c": 2.557, "along c": 2.603}, "miller_ratio_pm_per_V": 0.033}, "measured": ["Measured on SiC (phase not stated): refractive index 2.68 (at 496 nm, in the basal plane).", "Measured on SiC (6H, P63mc): refractive index 2.68 (at 620 nm, along c, 293 K).", "Measured on SiC (hexagonal, P63mc): refractive index 2.65 (at 589 nm, in the basal plane, 298 K).", "Measured on SiC (moissanite, P63mc): refractive index 2.654 (single crystal, at 755 nm, along c).", "Measured on SiC (carborundum): refractive index 2.65 (single crystal, at 589 nm, in the basal plane)."], "ground_state": {"method": "r²SCAN", "program": "dft", "energy_above_hull_meV_per_atom": 0, "magnetic_order": "none"}, "run_times": {"this_property": ["r²SCAN DFPT Raman tensors and χ⁽²⁾ with their ground state (18 atoms, 25 k-points, 675-point k-mesh for the density and further k-points of its own for the field's response): 2.3 min on 16 vCPUs (AMD EPYC)."]}}